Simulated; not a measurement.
{"formula": "Sc3TaNb2C6", "space_group": "C2/m", "property": "electric field gradients and quadrupole couplings", "method": {"name": "r²SCAN", "program": "dft", "known_error": "In our tests on 74 crystals, 83 quadrupole couplings of various elements lay typically 10% from the measured ones, and within 25% four times in five, though small ones can be far off."}, "notes": ["The gradients are for atoms at rest. Vzz is the tensor's principal value of largest size. A coupling is the size of eQVzz/h, for the isotope's tabulated quadrupole moment Q (Stone, IAEA, INDC(NDS)-0833, 2021). A site's number counts its element's sites in the structure's order.", "Spin–orbit coupling is left out, which can move the gradients at and beside Ta. In our tests it moved some heavy elements' by next to nothing, and Bi's in Bi₂Se₃ by over half."], "caution": "Some of these results are doubtful; see the notes after them.", "values": {"sites": {"Sc1": {"Vzz_1e21_V_per_m2": 0.44, "asymmetry": 0.24, "isotope": "45Sc", "quadrupole_coupling_size_MHz": 2.33, "highest_NQR_line_MHz": 0.497}, "Sc2": {"Vzz_1e21_V_per_m2": 0.42, "asymmetry": 0.04, "isotope": "45Sc", "quadrupole_coupling_size_MHz": 2.23, "highest_NQR_line_MHz": 0.478}, "Ta": {"Vzz_1e21_V_per_m2": -8.24, "asymmetry": 0.02, "isotope": "181Ta", "quadrupole_coupling_size_MHz": 631, "highest_NQR_line_MHz": 135}, "Nb": {"Vzz_1e21_V_per_m2": -3.25, "asymmetry": 0.03, "Vzz_axis": "at 56° to its shortest bond (to C)", "isotope": "93Nb", "quadrupole_coupling_size_MHz": 25.2, "highest_NQR_line_MHz": 4.19}, "C1": {"Vzz_1e21_V_per_m2": -0.1, "asymmetry": 0.03}, "C2": {"Vzz_1e21_V_per_m2": -0.11, "asymmetry": 0.12}}}, "structure": {"cell": {"a": 5.541, "b": 9.599, "c": 5.614, "beta": 109.25}, "sites": [["Sc", "2a", 0, 0, 0], ["Sc", "4g", 0, 0.3329, 0], ["Ta", "2d", 0, 0.5, 0.5], ["Nb", "4h", 0, 0.1666, 0.5], ["C", "4i", 0.2463, 0, 0.7349], ["C", "8j", 0.2443, 0.334, 0.735]], "relaxed_in": "r²SCAN", "starting_structure": "a calculated one from the Alexandria database"}, "ground_state": {"method": "r²SCAN", "program": "dft", "energy_above_hull_meV_per_atom": 1, "magnetic_order": "none"}, "notes_on_the_results": {"notes": ["By Löwdin's projections, Nb's d orbitals hold 3.79 electrons, and dxy + dx²−y² − (dxz + dyz)/2 − dz² is −0.03, with z along the axis of Vzz. These counts move charge from anions to cations, so they compare only between sites with like neighbours, and to about 0.03 electron. A positive imbalance makes Vzz more positive, but uneven p orbitals, which aren't counted, often outweigh it.", "At Sc1, Sc2, Ta, C1 and C2, a coarser mesh of k-points may change the gradient by up to a quarter, or by 0.04 × 10²¹ V/m² where it is small."]}, "run_times": {"this_property": ["r²SCAN single point with electric field gradients, 2 runs (12 atoms): 11 s (648 k-points) and 17 s (1,440 k-points) on 16 vCPUs (AMD EPYC).", "r²SCAN single point (12 atoms, 648 k-points): 14 s on 16 vCPUs (AMD EPYC).", "Together these used 11 vCPU-minutes."]}}